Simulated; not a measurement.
{"formula": "V5Zn2", "space_group": "I4/mmm", "property": "magnetic ground state among collinear orders", "method": {"name": "r²SCAN", "program": "dft", "known_error": "On metals of V to Ni other than oxides and halides in our tests, it told rightly whether a magnet has a net moment or is an antiferromagnet in 82 of 96, made strong magnets' net moments 14% too large on average, and gave moments to 13 of 22 that have no magnetic order. Its competing phases and elements may have used any of our builds. Put on one zero, their energies agreed within 0.13 meV per atom in nine of ten, but about one magnetic run in fifty ended in another state."}, "notes": ["The moments are spins alone, and a site's is that within a sphere whose radius is about 0.4 of its atom's shortest bond.", "A label such as V1 counts that element's sites, in the structure's order.", "Plain r²SCAN's moments in the antiferromagnetic metals that we tested were about right where the measured ones are large, but 1 to 2 μB too high where those are about 2 μB or less. Plain r²SCAN also gives moments, small or large, to many metals that have no magnetic order.", "r²SCAN's large moments on V made several metals' volumes over 5% too large in our tests."], "caution": "Some of these results are doubtful; see the notes after them.", "values": {"magnetic_order": "antiferromagnetic", "kind_of_order_is_decided_in_this_method": true, "net_moment_μB_per_formula_unit": 0.0, "site_moments_μB": {"V1": [1.04, -1.04], "V2": [1.7, -1.7], "V3": [0.06, -0.06]}, "list_of_orders": [{"order": "the ground state's order (spins opposed in all of the V1–V2 pairs at 2.87 Å and all of the V1–V1 pairs at 3.04 Å)", "energy_meV_per_magnetic_atom": -94}, {"order": "spins opposed in all of the V1–V2 pairs at 2.87 Å and none of the V1–V1 pairs at 3.04 Å (0.6 to 1.3 μB on V)", "energy_meV_per_magnetic_atom": 0}]}, "structure": {"cell": {"a": 3.04, "c": 21.13}, "sites": [["V", "2a", 0, 0, 0], ["V", "4e", 0, 0, 0.1356], ["V", "4e", 0, 0, 0.4292], ["Zn", "4e", 0, 0, 0.2856]], "relaxed_in": "r²SCAN", "starting_structure": "a calculated one from the Alexandria database"}, "ground_state": {"method": "r²SCAN", "program": "dft", "energy_above_hull_meV_per_atom": 27}, "notes_on_the_results": {"notes": ["By their coarse meshes of k-points, the list's energies can be several meV off.", "Spins are opposed in all of the V1–V2 pairs at 2.87 Å and in all of the V1–V1 pairs at 3.04 Å.", "This is the lowest state found from 31 collinear starts. The list's distances and energies, per magnetic atom, are from rougher runs with fewer k-points, on one structure close to the final one. With the two compared states relaxed and with the full k-points, this state lies 85 meV per magnetic atom below the state that parallel spins led to. Some spins of a parallel start turned over by themselves, so there is no relaxed parallel state to compare with. The atoms that count as magnetic here are 3/5 of the V.", "In its magnetic order, a distortion strains the crystal by up to 0.2%, which is averaged out in the structure that is given."]}}